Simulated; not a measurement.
{"formula": "SrFeGe2", "space_group": "P2_1/m", "property": "orbital make-up of the electronic states", "method": {"name": "r²SCAN, with Löwdin's projections of the states", "program": "our DFT code", "known_error": "In our tests on 61 crystals, our DFT code and VASP agreed within 0.05 eV on a centre and 1 point on a share nine times in ten, but another choice of orbitals often changes a share by 10 to 60% of itself, and typically moves a centre by 0.1 eV, or by 0.3 for an early metal's d and 0.7 for a metal's p."}, "notes": ["Our DFT code projects the states on free atoms' orbitals, made orthogonal by Löwdin's method, and our own script averages over energy, so counts and shares are approximate.", "A shell's centre is the mean energy of the middle 80% of its filled states, over all its element's atoms, and its marks are the means around their 10% and 90% points. Its count includes its share of the bonds, so a formally empty shell has one too.", "Energies are from the Fermi level, and states are counted down to −12 eV, or −17 for Ge 4s and Ge 4p. A shell may have gaps between its marks, so its centre is a mean and needn't be a level. Weight in a distant band can pull a mark far out, and the centre too.", "Densities of states are of both spins, and are converged to about 5%, except beside narrow peaks and in dips. Those at the Fermi level are averaged over about 0.1 eV, so beside a steep edge they take in its tail.", "The rest of the states lies in shells that aren't named, such as most elements' outer s, or in no orbital, as between the atoms. Most metals' empty p shells aren't projected on, so their neighbours' counts and shares take in part of that weight.", "The empty d shell of Sr is projected on for the shares, and not for the counts.", "The d shell of Sr is wide enough to take in part of the neighbours' states, so its weight at the Fermi level can be too high.", "The remaining notes are on the crystal's structure and ground state.", "r²SCAN puts the magnetic metals Cr, Fe and Co too low in energy beside many of their compounds, so one that has been made can seem unstable, most of all where that element is among its competing phases.", "r²SCAN can give a metal moments that are too large, or that the real one lacks, and can choose the wrong order."], "values": {"filled_shells": {"Fe 3d": {"electrons_per_atom": 6.7, "centre_eV": -2.63, "lower_mark_eV": -4.1, "upper_mark_eV": -0.5}, "Ge 4s": {"electrons_per_atom": 1.5, "centre_eV": -8.64, "lower_mark_eV": -10.8, "upper_mark_eV": -4.2}, "Ge 4p": {"electrons_per_atom": 3.3, "centre_eV": -2.74, "lower_mark_eV": -6.5, "upper_mark_eV": -0.7}}, "states_at_the_fermi_level_per_eV_per_atom": 0.38, "mean_states_per_eV_per_atom_in_ranges_from_the_fermi_level": {"−1.5 to 0 eV": 0.61, "−0.3 to 0 eV": 0.62, "0 to 0.3 eV": 0.25, "0 to 1.5 eV": 0.55}, "shares_at_the_fermi_level_percent": {"Fe 3d": 49, "Ge 4p": 29, "Sr 4d": 14, "Ge 4s": 3, "the rest": 6}, "states_at_the_fermi_level_per_eV_per_atom_of_its_element": {"Sr 4d": 0.22, "Fe 3d": 0.74, "Ge 4s": 0.02, "Ge 4p": 0.22}}, "structure": {"cell": {"a": 4.716, "b": 4.078, "c": 8.87, "beta": 101.24}, "sites": [["Sr", "2e", 0.0766, 0.25, 0.1984], ["Fe", "2e", 0.3843, 0.25, 0.6233], ["Ge", "2e", 0.4715, 0.25, 0.9112], ["Ge", "2e", 0.8233, 0.25, 0.5152]], "relaxed_in": "r²SCAN", "starting_structure": "a calculated one from the Alexandria database"}, "ground_state": {"method": "r²SCAN", "program": "our DFT code", "energy_above_hull_meV_per_atom": 116, "magnetic_order": "antiferromagnetic"}, "notes_on_the_results": {"notes": ["Within 1.5 eV of the Fermi level the density of states, per eV and atom and averaged over about 0.1 eV, is highest (0.88) at +1.40 eV. Within 1.5 eV of the Fermi level it is lowest (0.24) at +0.20 eV."]}, "run_times": {"this_property": ["Our DFT code, r²SCAN single point with density of states, 2 runs (16 atoms, 144 k-points, 896-point k-mesh for the density of states, spin-polarised): 2.2 to 2.5 min each on 16 vCPUs (Intel Xeon).", "Of these, the runs added for the analysis of the shells (methods run: r²SCAN) used 35 vCPU-minutes.", "Of these, the runs added for the analysis of the Fermi level (methods run: r²SCAN) used 40 vCPU-minutes.", "A calculation may also rest on runs that weren't added for it."]}}